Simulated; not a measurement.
{"formula": "K3NbTe4", "space_group": "I-43m", "property": "refractive index and optical absorption", "method": {"name": "r²SCAN+rVV10 by independent particles, moved to HSE06's gap, without excitons, local fields, phonons or spin–orbit coupling", "program": "dft", "known_error": "In our tests on 54 crystals with direct gaps over 1.2 eV, it missed the refractive index measured below the gap by 3% on average, while Abbe numbers were about a quarter too high, and absorption near the edge was often only half the measured."}, "notes": ["The onsets share the error of HSE06's gap. In our tests on 150 semiconductors to which it gave 1 to 4 eV, HSE06 missed the measured gap by 0.3 eV on average, and was up to about 1 eV too narrow in ionic ones.", "The remaining notes are on the crystal's structure and ground state.", "Without spin–orbit coupling, a narrow gap in r²SCAN+rVV10 of a compound of Sb, Te, Hg or Tl can be too wide as well as too narrow.", "With spin–orbit coupling a gap in r²SCAN+rVV10 is usually too narrow, so it needn't be nearer the real one than the gap without."], "caution": "Some of these results are doubtful; see the notes after them.", "values": {"refractive_index_at_long_wavelengths": 2.54, "electronic_permittivity": 6.43, "refractive_index_at_589_nm": 3.04, "abbe_number": null, "onset_of_direct_absorption_at_1_per_μm_eV": 1.58, "onset_above_band_gap_eV": 0.01, "onset_of_direct_absorption_at_10_per_μm_eV": 2.03, "direct_absorption_at_589_nm_per_μm": 11, "efficiency_of_an_ideal_solar_cell_0.5_μm_thick_by_direct_absorption_percent": 30.5}, "structure": {"cell": {"a": 8.455}, "sites": [["K", "6b", 0, 0.5, 0.5], ["Nb", "2a", 0, 0, 0], ["Te", "8c", 0.1798, 0.1798, 0.1798]], "relaxed_in": "r²SCAN+rVV10", "starting_structure": "a calculated one, made by putting other elements into a structure from the Materials Project or the Crystallography Open Database and relaxing it with the learned potential PET-OMat"}, "ground_state": {"method": "r²SCAN+rVV10", "program": "dft", "energy_above_hull_meV_per_atom": 20, "magnetic_order": "none"}, "notes_on_the_results": {"notes": ["Every transition is moved up by 0.41 eV, which makes the least direct gap 1.58 eV, as in HSE06. That is also its band gap.", "The transition across r²SCAN+rVV10's least direct gap, at H, is allowed: its Kane energy 2|p|²/m is 1.07 eV, as a mean over polarisations. Several states lie at each end, and the Kane energy is summed over those at one end.", "Up to 9 eV, the mean ε₂, smoothed by 0.1 eV, has 6 peaks, of which the lowest in energy and the most prominent are 5.5 at 2.4 eV, 7.7 at 3.3 eV, 12 at 4.0 eV and 5.8 at 7.3 eV.", "Light of 589 nm lies above the direct gap, so the index there is the real part of a complex one, which we haven't tested and which can change fast with the wavelength. The index doesn't rise from 656 nm to 486, where it is 3.02 and 2.69, so it has no Abbe number.", "Sunlight (AM1.5G) offers 26.3 mA/cm² above the band gap of 1.58 eV, of which a film 500 nm thick on a mirror, with no reflection at its front, absorbs 25.9. With only the radiative loss of a perfect absorber with that gap, a film's efficiency would be 30.5%.", "Spin–orbit coupling, which is left out, narrows the least direct gap by 0.18 eV, and may move the onsets by as much.", "The remaining notes are on the crystal's structure and ground state.", "The crystal lies 20 meV per atom above another structure of this formula, one built by analogy with a form of K₃NbS₄, in space group Pnma."]}, "run_times": {"this_property": ["HSE06 single point (8 atoms, 4×4×4 k-mesh): 11 s on 16 vCPUs (AMD EPYC).", "r²SCAN+rVV10 single point with independent-particle optics (8 atoms, 4×4×4 k-mesh, 109 bands, k·p interpolation between the k-points): 23 s on 4 vCPUs (AMD EPYC).", "r²SCAN+rVV10 single point with independent-particle optics (8 atoms, 4×4×4 k-mesh, 1 k-point for the optics, 20 empty bands): 14 s on 4 vCPUs (AMD EPYC).", "Together these used 5.4 vCPU-minutes."]}}